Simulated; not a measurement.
{"formula": "PtS2", "space_group": "P-3m1", "property": "a calculation that gave no result", "of": {"calculation": "a search for hops in a learned potential", "settings": {"ion": "S", "by": "interstitial"}}, "method": {"name": "a search for hops in a learned potential, for the crystal as relaxed in r²SCAN+rVV10", "program": "UPET 0.3.1, and the DFT code"}, "caution": "The crystal's structure or ground state is in some doubt; see the notes after the results.", "structure": {"cell": {"a": 3.552, "c": 5.127}, "sites": [["Pt", "1a", 0, 0, 0], ["S", "2d", "1/3", "2/3", 0.2391]], "relaxed_in": "r²SCAN+rVV10", "starting_structure": "a measured one from the Crystallography Open Database"}, "ground_state": {"method": "r²SCAN+rVV10", "program": "dft", "energy_above_hull_meV_per_atom": 0, "magnetic_order": "none"}, "notes_on_the_results": {"notes": ["No barrier is given for interstitial S, since the search in the learned potential failed to reach the saddle of a hop that may decide the barrier, and a second search, in PET-OMat, gave no sound path either. So DFT had no sound path to calculate. The search ran in the learned potential PET-MAD, in a supercell of 54 atoms that repeats every 10.7 Å, with the crystal's lattice held. The interstitial and its saddles were then relaxed again in a cell of 324 atoms (19.2 Å), whose energies are given. The potential has no notion of charge. The interstitial can rest in several forms. Form A is at (0.15, 0.29, 0.36), with 1 Pt at 2.27 Å and 1 S at 1.95 Å. Form B, which is 0.56 eV higher, is at (0.33, 0.67, 0.50), with 1 S at 1.89 Å. Energies are counted from the interstitial's lowest form. The interstitial's lowest hops are one from form B to form B, of 2.03 Å along ⟨1 −1 0⟩, with its saddle at 0.73 eV (0.99 in the smaller cell); one from form A to form A, in which 2 atoms move together, by 1.30 and 1.30 Å, at 1.07 eV; one from form A to form B, of 1.90 Å, at 1.25 eV. Of 40 candidate hops, 10 were followed to a saddle, and 7 of those proved to be several hops in a row. As the potential relaxes them, without DFT, the hops that it followed to a saddle cross the crystal in the ab plane at 0.73 eV, which fails a check and may be far off. That figure doesn't count as a value. Halfway along, and roughly relaxed by the potential in the smaller cell, one hop whose saddle wasn't reached lies at 0.18 eV. The search broke down there, so that is no result. The search was then repeated with PET-OMat as the potential. As the potential relaxes them, without DFT, the hops that it followed to a saddle cross the crystal in the ab plane at 0.46 eV, which fails a check and may be far off. That figure doesn't count as a value. Halfway along, and roughly relaxed by the potential in the smaller cell, one hop whose saddle wasn't reached lies at 0.30 eV. The search broke down there, so that is no result. Its band had its highest image at 1.21 eV when given up, which is no result either. Every barrier, place, length and energy here, but the perfect crystal's, comes from structures that the learned potential relaxed and DFT didn't. Fixed settings of the search for hops, unless a run says otherwise: BFGS relaxes the defect's forms to 0.015 eV/Å or for 150 steps, whichever comes first. A band starts with 5 to 9 images between its ends, and has springs of 1 eV/Å² and the improved tangent. FIRE moves it to 0.3 eV/Å or for 25 steps, and then, with its top image climbing and looser limits for the others, to 0.04 eV/Å or for 80 steps. A band that passes a resting place is split there. A top image that hasn't settled is then moved on its own, by BFGS. A hop is given up if its ends relax to other places, if over 0.12 eV/Å is left on its top image, or if an atom jumps over 2.2 Å between images. In a larger cell BFGS relaxes each form and saddle to 0.01 eV/Å or for 110 steps, with a saddle kept from moving along its band. Any band still running 120 minutes into the search is stopped, and so is any relaxation at 180 minutes. Within one search, any second potential only recalculates the energies, with no atom moved, and its figures aren't given here.", "The remaining notes are on the crystal's structure and ground state.", "At its size, the gap in r²SCAN+rVV10 is typically 20 to 40% too narrow, by our tests, and can be under half the real one."]}, "run_times": {"this_calculation": ["The learned potential PET-MAD, relaxations and nudged elastic bands for an interstitial's hops (55 atoms, at least 10 paths, minima and saddles relaxed again with 325 atoms): 42 min on 16 vCPUs (Intel Xeon).", "The learned potential PET-OMat, relaxations and nudged elastic bands for an interstitial's hops (55 atoms, at least 13 paths, minima and saddles relaxed again with 325 atoms): 19 min on 16 vCPUs (Intel Xeon).", "Together these used 16 vCPU-hours."]}}